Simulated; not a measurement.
{"formula": "Ca2Cu2HfS5", "space_group": "C2/m", "property": "electric field gradients and quadrupole couplings", "method": {"name": "r²SCAN", "program": "dft", "known_error": "In our tests on 74 crystals, 83 quadrupole couplings of various elements lay typically 10% from the measured ones, and within 25% four times in five, though small ones can be far off."}, "notes": ["The gradients are for atoms at rest. Vzz is the tensor's principal value of largest size. A coupling is the size of eQVzz/h, for the isotope's tabulated quadrupole moment Q (Stone, IAEA, INDC(NDS)-0833, 2021). A site's number counts its element's sites in the structure's order.", "Spin–orbit coupling is left out, which can move the gradients at and beside Hf. In our tests it moved some heavy elements' by next to nothing, and Bi's in Bi₂Se₃ by over half.", "The remaining notes are on the crystal's structure and ground state.", "r²SCAN puts Cu's and Ag's filled d levels too high, so such a compound's gap is typically 0.6 to 1.1 eV too narrow, and can close."], "values": {"sites": {"Ca": {"Vzz_1e21_V_per_m2": 2.47, "asymmetry": 0.21, "isotope": "43Ca", "quadrupole_coupling_size_MHz": 2.43, "highest_NQR_line_MHz": 0.519}, "Cu": {"Vzz_1e21_V_per_m2": 2.18, "asymmetry": 0.41, "Vzz_axis": "towards a neighbouring S", "isotope": "63Cu", "quadrupole_coupling_size_MHz": 11.6, "highest_NQR_line_MHz": 5.97}, "Hf": {"Vzz_1e21_V_per_m2": -17.0, "asymmetry": 0.28, "isotope": "177Hf", "quadrupole_coupling_size_MHz": 1388, "highest_NQR_line_MHz": 295}, "S1": {"Vzz_1e21_V_per_m2": 6.93, "asymmetry": 0.17, "isotope": "33S", "quadrupole_coupling_size_MHz": 11.6, "highest_NQR_line_MHz": 5.85}, "S2": {"Vzz_1e21_V_per_m2": -3.43, "asymmetry": 0.59, "isotope": "33S", "quadrupole_coupling_size_MHz": 5.75, "highest_NQR_line_MHz": 3.04}, "S3": {"Vzz_1e21_V_per_m2": -1.37, "asymmetry": 0.36, "isotope": "33S", "quadrupole_coupling_size_MHz": 2.3, "highest_NQR_line_MHz": 1.18}}}, "structure": {"cell": {"a": 12.538, "b": 3.761, "c": 9.156, "beta": 116.61}, "sites": [["Ca", "4i", 0.1669, 0, 0.7069], ["Cu", "4i", 0.4364, 0, 0.7011], ["Hf", "2a", 0, 0, 0], ["S", "2d", 0, 0.5, 0.5], ["S", "4i", 0.1654, 0, 0.2931], ["S", "4i", 0.3837, 0, 0.0624]], "relaxed_in": "r²SCAN", "starting_structure": "a calculated one, made by putting other elements into a structure from the Materials Project or the Crystallography Open Database and relaxing it with the learned potential PET-OMat"}, "ground_state": {"method": "r²SCAN", "program": "dft", "energy_above_hull_meV_per_atom": 18, "magnetic_order": "none"}, "notes_on_the_results": {"notes": ["By Löwdin's projections, Cu's d orbitals hold 9.76 electrons, and dxy + dx²−y² − (dxz + dyz)/2 − dz² is +0.02, with z along the axis of Vzz. These counts move charge from anions to cations, so they compare only between sites with like neighbours, and to about 0.03 electron. A positive imbalance makes Vzz more positive, but uneven p orbitals, which aren't counted, often outweigh it."]}, "run_times": {"this_property": ["r²SCAN single point with electric field gradients (10 atoms, 216 k-points): 18 s on 4 vCPUs (AMD EPYC).", "r²SCAN single point (10 atoms, 216 k-points): 34 s on 4 vCPUs (AMD EPYC).", "Together these used 3.5 vCPU-minutes."]}}